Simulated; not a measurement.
{"material": "amorphous SiO₂/largely crystalline HfO₂ with an oxide layer of 75% Th and 25% Sr", "family": "dipole layers between amorphous silica and largely crystalline hafnia", "design": {"dopant": "Sr", "codopant": "Th", "share": 75}, "added_cations_1e14_per_cm2": {"Sr": 1.81, "Th": 5.44}, "method": "Learned potentials made this structure. NEP89 quenched the two films, and PET-MAD relaxed them, and then, with every mass set to 25 u, melted the middle of the stack at 5000 K, held it at 3200 K for 4.5 ps, cooled it to 1400 K in 9 ps and then to 100 K, and relaxed it. r²SCAN at 500 eV (PAW, Γ point, dipole correction) then relaxed it for up to 12 steps, towards 0.12 eV/Å. Atoms tagged 0 stayed where the potentials put them, and those tagged 2 moved as one body. The undoped stacks' and crystalline oxides' values were calculated beforehand in the DFT code, with the same PAW files. A threshold shift is the vacuum step of a blank, which is the same stack with a layer of HfO₂, less this stack's.", "check_against_measurements": "This method missed its check: for six elements, differences between mean shifts were 0.32 V off, where 0.25 was allowed and predicting no change gives 0.44. That supports a large change's direction, and not its size. The other quantities are unchecked. Measured with Sr alone, in other stacks: the most negative of five caps of unknown dose (Kirsch et al., Applied Physics Letters, 2008), whose shifts were 0.25 to 0.6 V in size (Sivasubramani et al., VLSI Symposium 2007). No measured shift was compared for Th.", "limits": "There is no silicon channel, gate metal or fixed charge, and the layer was put at the interface by hand. The potentials have no explicit long-range electrostatics. PET-MAD's energies favour large dipoles more than r²SCAN's do, so it probably exaggerates differences between layers. The slab's free faces can set its gap. The melt's height is fixed by an assumed volume for each oxide, which the added thickness mostly repeats.", "note": "This is one small glass. Its step scatters from glass to glass by 0.6 to 1.2 V, depending on the layer, so only the mean of many is a prediction. A state's shares are as the DFT code divides it among the atoms, and another division would give other shares.", "zero_of_the_shifts": "The blank only adds HfO₂ to HfO₂, which should shift nothing, yet its vacuum step lies 0.26 ± 0.05 V from that of the stack with no layer, for an unknown cause. So the zero of these shifts is unsure by about that much, and those from the blank were mostly more negative than the measured ones.", "threshold_shift_of_all_cells_V": {"mean": -0.555, "standard_error": 0.072, "cells": 128, "mean_from_the_stack_with_no_layer": -0.291}, "r2SCAN": {"vacuum_step_hafnia_less_silica_eV": -0.49, "slab_gap_eV": 4.392, "highest_filled_state_shares": {"Si": 0.0, "O": 0.94, "Hf": 0.04, "Sr": 0.0, "Th": 0.02}, "lowest_empty_state_shares": {"Si": 0.14, "O": 0.63, "Hf": 0.05, "Sr": 0.03, "Th": 0.15}, "threshold_shift_V": -1.531, "largest_force_left_eV_per_angstrom": 0.086, "dopants": {"Sr": {"effective_coordination_number": 4.83, "oxygen_bond_angstrom": 2.57, "share_of_its_oxygens_on_Si": 0.6, "share_of_its_oxygens_on_Hf": 0.1}, "Th": {"effective_coordination_number": 5.41, "oxygen_bond_angstrom": 2.329, "share_of_its_oxygens_on_Si": 0.2, "share_of_its_oxygens_on_Hf": 0.64}}, "Si_O_Si_bridges": 45, "oxygens_on_one_Si": 6, "O_O_bonds": 0}, "structure_from_the_learned_potentials": {"cell_angstrom": [10.5, 10.5, 30.0], "elements": "Si O O Si O O Si O O O O O O O O O O O Si Si O Si O O O O Si Si O O Si O O Si Si O Si O Si Si O O O O Si Si O O O O O O O Si Si O O O Si Si Si O O Si O O O Si O O O Si O Hf Hf O Hf O O O Hf O O Hf O O O O O O Hf Hf Hf O O O O Hf O Hf Hf O O Hf Hf O O Hf O Hf Hf O Hf O Hf O Hf O O O O O Hf O O Hf O O O Hf O O O O O O O O O O O Hf O Hf O Sr O Sr O Th O O O Th O Th Th O O O O Th Th O O O", "tags": "1101100101110010011011110110010001000101000001111001001000110110100010101112221221122122211212112222111212211222211211112211221211212112212211121111111111111111111111", "positions_angstrom": [[3.84, 9.822, 12.969], [3.53, 6.841, 9.92], [6.627, 9.704, 5.615], [7.178, 1.683, 13.422], [7.578, 5.835, 12.722], [6.718, 4.893, 7.809], [4.509, 2.993, 8.522], [5.86, 2.976, 9.405], [7.6, 8.615, 7.906], [1.832, 1.792, 15.376], [5.139, 6.226, 11.851], [6.896, 9.736, 10.37], [5.556, 5.339, 5.471], [1.045, 4.351, 6.132], [3.533, 10.085, 10.134], [8.348, 3.036, 8.472], [1.243, 9.675, 5.746], [7.856, 4.398, 10.429], [0.924, 6.001, 11.42], [0.204, 8.68, 6.522], [3.555, 8.27, 12.422], [6.593, 9.747, 11.987], [2.511, 0.175, 12.426], [0.806, 7.158, 10.247], [4.457, 6.346, 7.591], [5.694, 2.04, 13.904], [3.708, 6.88, 11.536], [7.862, 9.688, 6.691], [9.864, 2.401, 6.435], [9.524, 3.749, 12.712], [4.021, 10.445, 8.631], [7.293, 3.114, 6.023], [2.915, 6.08, 5.498], [0.749, 3.018, 10.08], [3.371, 5.82, 8.654], [4.822, 3.277, 6.942], [7.117, 3.914, 9.052], [8.32, 1.99, 14.541], [1.555, 5.878, 6.388], [6.685, 6.774, 11.815], [3.652, 4.265, 9.071], [3.831, 10.454, 5.511], [1.917, 5.953, 7.969], [3.85, 1.557, 8.721], [6.113, 4.17, 6.47], [2.194, 0.262, 10.823], [7.034, 7.13, 10.219], [10.452, 6.378, 12.624], [1.782, 1.834, 10.615], [1.891, 1.73, 6.364], [5.171, 9.845, 7.65], [0.935, 4.516, 10.707], [8.015, 0.734, 7.18], [0.844, 2.901, 6.868], [8.65, 3.332, 11.423], [9.223, 9.119, 6.013], [2.683, 10.059, 7.796], [0.941, 3.118, 8.482], [0.219, 8.575, 9.713], [7.64, 8.505, 9.561], [2.395, 0.167, 6.309], [2.435, 6.064, 12.123], [3.934, 9.974, 14.548], [8.362, 2.306, 7.001], [0.928, 9.812, 10.508], [4.749, 7.971, 5.592], [0.517, 7.113, 6.13], [4.431, 6.442, 5.977], [9.161, 8.606, 10.08], [0.293, 8.938, 8.129], [9.795, 2.486, 10.573], [5.069, 9.499, 6.05], [7.851, 5.966, 18.616], [9.084, 0.351, 19.021], [8.125, 2.387, 16.601], [3.758, 9.126, 22.709], [4.876, 7.378, 22.998], [6.241, 0.375, 24.47], [2.543, 9.353, 18.675], [3.757, 5.631, 22.71], [4.873, 0.377, 22.995], [6.78, 3.905, 16.352], [5.131, 0.28, 20.891], [7.539, 9.12, 24.099], [3.758, 2.129, 22.708], [2.359, 7.401, 20.408], [9.009, 5.624, 22.71], [6.285, 2.121, 22.512], [8.683, 0.371, 24.521], [0.363, 3.842, 20.775], [9.154, 7.411, 19.231], [2.291, 9.125, 24.103], [1.15, 5.714, 20.398], [3.434, 3.879, 24.522], [5.366, 5.446, 18.646], [5.571, 7.454, 16.81], [8.683, 3.869, 24.52], [4.873, 3.88, 22.996], [8.688, 7.373, 24.527], [7.536, 2.12, 24.096], [6.727, 2.229, 20.366], [7.476, 2.379, 11.977], [2.391, 0.293, 20.717], [2.288, 2.127, 24.098], [3.872, 0.48, 19.268], [0.992, 3.877, 24.472], [9.01, 9.12, 22.709], [1.292, 9.124, 20.372], [5.079, 3.949, 20.812], [10.127, 7.372, 23.001], [10.123, 3.872, 22.997], [1.039, 9.116, 22.519], [7.538, 5.621, 24.099], [10.311, 0.346, 20.85], [6.456, 9.112, 20.395], [3.44, 7.379, 24.529], [1.112, 1.965, 20.407], [7.722, 7.408, 20.678], [3.538, 3.734, 16.927], [8.043, 2.095, 18.67], [6.287, 9.119, 22.515], [6.246, 7.373, 24.472], [4.16, 3.752, 18.875], [5.173, 7.407, 20.708], [6.242, 3.875, 24.47], [2.288, 5.628, 24.102], [10.362, 7.378, 20.88], [1.035, 2.121, 22.514], [8.939, 0.324, 16.92], [6.779, 5.79, 16.978], [6.286, 5.622, 22.514], [9.66, 3.659, 16.358], [1.036, 5.621, 22.516], [10.402, 9.089, 18.821], [7.65, 3.96, 20.615], [3.434, 0.378, 24.52], [9.008, 2.12, 22.706], [6.288, 0.887, 16.371], [0.997, 7.372, 24.477], [0.992, 0.377, 24.471], [0.337, 1.442, 18.592], [6.592, 5.606, 20.4], [5.292, 9.425, 18.672], [10.124, 0.371, 22.997], [5.324, 2.069, 18.89], [1.878, 7.568, 14.471], [7.854, 9.009, 18.645], [0.208, 1.254, 13.652], [0.688, 5.621, 15.137], [4.194, 1.875, 15.555], [7.649, 0.348, 20.505], [7.512, 0.094, 13.025], [3.484, 0.676, 17.241], [6.78, 9.374, 16.652], [2.614, 5.105, 19.147], [1.291, 4.769, 16.988], [9.137, 5.322, 14.264], [6.669, 8.238, 12.551], [5.123, 10.367, 12.168], [8.067, 6.758, 15.828], [0.76, 9.639, 15.032], [1.225, 0.091, 16.828], [3.798, 7.349, 18.535], [2.811, 2.371, 19.455], [2.466, 6.752, 16.846], [0.099, 6.0, 18.683]]}, "structure_after_r2SCAN": {"cell_angstrom": [10.5, 10.5, 30.0], "elements": "Si O O Si O O Si O O O O O O O O O O O Si Si O Si O O O O Si Si O O Si O O Si Si O Si O Si Si O O O O Si Si O O O O O O O Si Si O O O Si Si Si O O Si O O O Si O O O Si O Hf Hf O Hf O O O Hf O O Hf O O O O O O Hf Hf Hf O O O O Hf O Hf Hf O O Hf Hf O O Hf O Hf Hf O Hf O Hf O Hf O O O O O Hf O O Hf O O O Hf O O O O O O O O O O O Hf O Hf O Sr O Sr O Th O O O Th O Th Th O O O O Th Th O O O", "tags": "1101100101110010011011110110010001000101000001111001001000110110100010101112221221122122211212112222111212211222211211112211221211212112212211121111111111111111111111", "positions_angstrom": [[3.796, 9.767, 12.942], [3.506, 6.852, 9.9], [6.627, 9.704, 5.615], [7.084, 1.694, 13.265], [7.49, 5.764, 12.674], [6.718, 4.893, 7.809], [4.509, 2.993, 8.522], [5.86, 2.981, 9.4], [7.6, 8.615, 7.906], [1.698, 1.768, 15.254], [5.082, 6.203, 11.826], [6.85, 9.709, 10.321], [5.556, 5.339, 5.471], [1.045, 4.351, 6.132], [3.51, 10.061, 10.114], [8.348, 3.036, 8.472], [1.243, 9.675, 5.746], [7.893, 4.418, 10.39], [0.858, 5.974, 11.382], [0.204, 8.68, 6.522], [3.474, 8.229, 12.401], [6.541, 9.71, 11.931], [2.496, 0.156, 12.413], [0.783, 7.141, 10.21], [4.457, 6.346, 7.591], [5.587, 2.064, 13.668], [3.65, 6.849, 11.517], [7.862, 9.688, 6.691], [9.864, 2.401, 6.435], [9.522, 3.692, 12.628], [4.021, 10.445, 8.631], [7.293, 3.114, 6.023], [2.915, 6.08, 5.498], [0.74, 2.987, 10.071], [3.371, 5.82, 8.654], [4.822, 3.277, 6.942], [7.117, 3.914, 9.052], [8.221, 2.038, 14.365], [1.555, 5.878, 6.388], [6.631, 6.737, 11.779], [3.652, 4.265, 9.071], [3.831, 10.454, 5.511], [1.917, 5.953, 7.969], [3.85, 1.557, 8.721], [6.113, 4.17, 6.47], [2.181, 0.246, 10.812], [6.998, 7.101, 10.186], [10.364, 6.359, 12.554], [1.787, 1.818, 10.6], [1.891, 1.73, 6.364], [5.171, 9.845, 7.65], [0.892, 4.492, 10.67], [8.015, 0.734, 7.18], [0.844, 2.901, 6.868], [8.655, 3.293, 11.344], [9.223, 9.119, 6.013], [2.683, 10.059, 7.796], [0.941, 3.118, 8.482], [0.197, 8.566, 9.712], [7.62, 8.478, 9.551], [2.395, 0.167, 6.309], [2.378, 6.018, 12.077], [3.955, 9.917, 14.512], [8.362, 2.306, 7.001], [0.905, 9.802, 10.51], [4.749, 7.971, 5.592], [0.517, 7.113, 6.13], [4.431, 6.442, 5.977], [9.137, 8.596, 10.078], [0.293, 8.938, 8.129], [9.789, 2.419, 10.509], [5.069, 9.499, 6.05], [7.744, 5.887, 18.4], [8.99, 0.268, 18.796], [8.021, 2.326, 16.429], [3.687, 9.046, 22.467], [4.804, 7.298, 22.756], [6.169, 0.295, 24.229], [2.458, 9.274, 18.458], [3.685, 5.552, 22.468], [4.802, 0.297, 22.754], [6.716, 3.893, 16.109], [5.053, 0.207, 20.654], [7.468, 9.041, 23.857], [3.687, 2.049, 22.466], [2.259, 7.324, 20.169], [8.937, 5.544, 22.468], [6.213, 2.041, 22.27], [8.612, 0.291, 24.279], [0.268, 3.762, 20.538], [9.07, 7.327, 18.967], [2.219, 9.045, 23.861], [1.043, 5.64, 20.162], [3.363, 3.799, 24.28], [5.27, 5.387, 18.426], [5.436, 7.398, 16.574], [8.612, 3.79, 24.278], [4.802, 3.8, 22.754], [8.617, 7.293, 24.285], [7.464, 2.04, 23.855], [6.642, 2.152, 20.143], [7.452, 2.335, 11.811], [2.296, 0.221, 20.49], [2.216, 2.047, 23.856], [3.782, 0.414, 19.053], [0.92, 3.798, 24.23], [8.939, 9.041, 22.467], [1.198, 9.045, 20.134], [5.004, 3.866, 20.585], [10.056, 7.293, 22.759], [10.052, 3.792, 22.755], [0.968, 9.036, 22.277], [7.467, 5.542, 23.857], [10.221, 0.266, 20.598], [6.378, 9.031, 20.154], [3.368, 7.3, 24.287], [1.023, 1.892, 20.171], [7.656, 7.342, 20.44], [3.492, 3.669, 16.728], [7.964, 2.026, 18.475], [6.215, 9.039, 22.273], [6.175, 7.293, 24.23], [4.089, 3.684, 18.697], [5.092, 7.337, 20.459], [6.17, 3.796, 24.228], [2.216, 5.548, 23.86], [10.265, 7.306, 20.628], [0.963, 2.041, 22.272], [8.827, 0.291, 16.686], [6.644, 5.75, 16.777], [6.214, 5.543, 22.272], [9.572, 3.594, 16.196], [0.965, 5.541, 22.274], [10.312, 9.016, 18.561], [7.559, 3.887, 20.387], [3.363, 0.299, 24.279], [8.936, 2.04, 22.464], [6.204, 0.915, 16.146], [0.925, 7.292, 24.235], [0.921, 0.297, 24.23], [0.254, 1.379, 18.351], [6.523, 5.544, 20.171], [5.203, 9.366, 18.428], [10.053, 0.292, 22.755], [5.242, 1.999, 18.661], [1.736, 7.449, 14.351], [7.761, 8.938, 18.4], [0.069, 1.194, 13.534], [0.631, 5.449, 14.958], [4.128, 1.847, 15.399], [7.565, 0.26, 20.273], [7.442, 0.09, 12.944], [3.374, 0.642, 17.048], [6.636, 9.342, 16.434], [2.525, 5.009, 18.953], [1.217, 4.578, 16.804], [9.048, 5.222, 14.208], [6.637, 8.208, 12.505], [5.06, 10.289, 12.101], [7.997, 6.725, 15.707], [0.65, 9.572, 14.809], [1.144, 0.013, 16.634], [3.693, 7.279, 18.311], [2.719, 2.31, 19.234], [2.372, 6.612, 16.658], [0.0, 5.902, 18.441]]}, "run_times": ["melt and quench of 2 cells with the learned potential PET-MAD, 64 runs (166 atoms): 2,112 to 5,669 s each on 4 vCPUs (AMD EPYC, Intel Xeon).", "r²SCAN relaxation, 128 runs (166 atoms): 172 to 1,540 s each on 16 vCPUs (AMD EPYC, Intel Xeon).", "HSE06 single point, 4 runs (166 atoms): 456 to 964 s each on 16 vCPUs (AMD EPYC, Intel Xeon)."]}